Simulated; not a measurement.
{"formula": "LaAlH6", "space_group": "R-3m", "property": "surface energy and band edges", "of": {"face": "(0 1 -1 2)", "termination": "H, with 2 H at 0.97 Å beneath it as cut"}, "method": {"name": "r²SCAN on a slab, with HSE06 for the band edges that are marked so", "program": "dft", "known_error": "In our tests on ten faces, ionisation energies were on average 0.4 eV off in HSE06 and 0.8 in r²SCAN, and up to 1.1 and 1.7 too low (MgO), and seven faces' affinities 0.3 and 0.4 eV off on average, and up to 0.9 and 1.2; the surface energy is untested."}, "notes": ["The band edges are the crystal's own, and leave out the face's states in the gap.", "The cut isn't flat, but goes round some atoms.", "The cut breaks 28.5 La–H (2.44 Å) bonds per nm², besides 7.1 La–Al (3.15 Å) contacts, for the two new faces together.", "The slab is bare and stoichiometric. A learned potential (PET-OMat) chose its cut and starting positions, from which r²SCAN relaxed it, with its middle held. A reconstruction may have been missed.", "The remaining notes are on the crystal's structure and ground state.", "The gap in r²SCAN is typically 20 to 30% too narrow, by our tests."], "values": {"surface_energy_J_per_m2": 0.98, "ionisation_energy_eV": 6.16, "electron_affinity_eV": 3.21, "ionisation_energy_hse06_eV": 6.49, "electron_affinity_hse06_eV": 3.14, "gap_at_face_eV": 2.43, "filled_surface_states_above_valence_top_eV": 0.52, "tensile_surface_stress_averaged_over_directions_N_per_m": 1.4, "outer_atoms_move_out_from_slab_middle_A": {"H": -0.06}}, "structure": {"cell": {"a": 6.522, "c": 6.298}, "sites": [["La", "3a", 0, 0, 0], ["Al", "3b", 0, 0, 0.5], ["H", "18h", 0.1175, 0.8825, 0.6741]], "relaxed_in": "r²SCAN", "starting_structure": "a calculated one from the Materials Project", "slab": {"atoms": 48, "thickness_A": 16.5, "surface_cell": {"a": 4.31, "b": 6.52, "gamma": 90.0}}}, "ground_state": {"method": "r²SCAN", "program": "dft", "energy_above_hull_meV_per_atom": 0, "magnetic_order": "none"}, "notes_on_the_results": {"notes": ["Another cut of this face gives 0.93 J/m²."]}, "run_times": {"this_property": ["The learned potential PET-OMat, first guess at the structure, which DFT may not use (8 atoms): 12 s on 4 vCPUs (AMD EPYC).", "The learned potential PET-OMat, screening and relaxations of candidate slabs, 3 runs (at most 128 atoms): from 65 s (1 face) to 14 min (13 faces) on 16 vCPUs (AMD EPYC), summing to 16 min.", "r²SCAN relaxation in a fixed cell (32 atoms, 12 k-points, cell with vacuum, 4 steps): 11 s on 4 vCPUs (Intel Xeon 6975P-C).", "r²SCAN relaxation in a fixed cell (48 atoms, 9 k-points, cell with vacuum, 5 steps): 13 s on 16 vCPUs (Intel Xeon).", "r²SCAN single point, 4 runs: from 3 s (8 atoms, 160 k-points) to 28 s (48 atoms, 16 k-points, cell with vacuum) on 4 vCPUs, summing to 62 s.", "r²SCAN relaxation in a fixed cell, 6 runs (cell with vacuum): from 7 s (32 atoms, 12 k-points, 5 steps) to 25 s (72 atoms, 9 k-points, 4 steps) on 16 vCPUs (Intel Xeon), summing to 1.8 min.", "r²SCAN single point, 4 runs (cell with vacuum): from 9 s (48 atoms, 20 k-points) to 23 s (72 atoms, 16 k-points) on 16 vCPUs (Intel Xeon), summing to 66 s.", "r²SCAN single point, 7 runs: from 11 s (8 atoms, 180 k-points) to 33 s (32 atoms, 20 k-points, cell with vacuum) on 4 vCPUs (Intel Xeon), summing to 2.5 min.", "r²SCAN single point with band energies, 4 runs (cell with vacuum): from 27 s (48 atoms, 20 k-points, bands at 46 k-points) to 49 s (72 atoms, 16 k-points, bands at 16 k-points) on 16 vCPUs (Intel Xeon), summing to 2.5 min.", "r²SCAN single point with band energies, 2 runs (8 atoms, bands at 1 k-point): 6 s (128 k-points) and 6 s (5×5×5 k-mesh) on 4 vCPUs (Intel Xeon).", "HSE06 single point with band energies (8 atoms, 128 k-points, bands at 4 k-points): 8 s on 16 vCPUs (AMD EPYC).", "HSE06 single point, 4 runs (cell with vacuum): from 18 s (32 atoms, 9 k-points) to 45 s (48 atoms, 4 k-points) on 16 vCPUs (Intel Xeon), summing to 1.9 min.", "Together these used 6.6 vCPU-hours.", "These runs were for 4 cuts of its faces together."]}}